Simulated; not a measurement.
{"property": "formation energy and charge levels of a defect in a 2D semiconductor or insulator", "host": "monolayer WSSe (Janus 2H)", "formula": "WSSe", "defect": "Re on a site of W", "symbol": "Re_W", "series": ["Atoms on a site of W, in monolayer WSSe, with what is put in changing", "Monolayers with Re on the site of a cation, with the host changing"], "method": "Plane-wave PAW DFT in our DFT code, on a free-standing monolayer that repeats only in its plane, with no symmetry and no vibrations. r²SCAN+rVV10 made 57 rough relaxations in a cell of 48 sites at one k-point, from different sites, remade bonds, random moves and net spins, and from the lowest neutral shapes among 120 relaxations in the learned potential PET-MAD and in another. r²SCAN+rVV10 relaxed the lowest few at each charge in the main cell of 108 sites at Γ, and HSE06, which has no dispersion here, relaxed the lowest few of those, and each charge's shape at the next. r²SCAN+rVV10 also tried HSE06's lowest. rev-vdW-DF2 relaxed only r²SCAN+rVV10's lowest, or failing that HSE06's. Each of these three functionals has its own lattice, which is held. Forces were brought under 0.025 eV/Å. The charges from −2 to +2 were tried. The screened hybrid is a single point on HSE06's structure. It is r²SCAN with a share of exact exchange that follows the sheet's calculated screening, from 7% at short range to 100% at long range. Spin–orbit coupling is only in the values that name it, which are single points with any moment along the normal. Each listed charge's lowest state in the main cell was tested by our DFT code's search for lower electronic states. A charged cell is corrected to a lone defect by our own form of the dielectric-slab correction (after Komsa and others, Phys. Rev. X 4, 031044), with r²SCAN+rVV10's static polarisabilities and the far atoms' potentials.", "lab_check_and_known_error": "This kind missed its lab check for levels, sites and ionisation energies, and passed it for the type of doping. The levels were measured by tunnelling in Mo and W dichalcogenides on substrates, while these sheets are free, and are themselves uncertain by 0.1 to 0.35 eV. With spin–orbit shifts added, HSE06's one-electron levels missed 21 measured depths by 0.30 eV on average (14% of the gap, against a mark of 10%), mostly by being shallower, and ordered 87% of clearly different pairs rightly. Its charge transition levels missed 12 by 0.29 eV (15%), the screened hybrid's by 0.27 (14%), and both ordered only 55% rightly. HSE06 had the measured type of doping in 24 of 26 cases, and the site, shape or spin in 10 of 14, some of them measured on thicker crystals, and two hosts' ionisation energies missed by 3% on average. Before doubtful measurements were set aside those were 25 of 29, 10 of 15 and, for three hosts, 6%. No formation energy was checked against a measurement. In r²SCAN+rVV10, and mostly in Mo and W dichalcogenides, a cell about twice as large moved formation energies and levels by 0.02 eV on average (under 1% of the mean energy or gap), though a shallow carrier's can move by 0.2. In that functional VASP repeated 49 formation energies to 0.02 eV on average (0.7% of their mean size), and 99 levels to under 0.01 eV (0.3% of the gap). In 59 cases from across this kind, a search with three times the starts found an HSE06 state that was over 0.1 eV lower (4% of a typical gap) at 10 of 195 charges, by up to 0.85 eV, though at none in a Mo or W dichalcogenide.", "definitions": "A defect counts as named while its guests stay near their sites and no other atom leaves its own by most of a bond. Other defects of the same atoms, such as swaps, weren't searched in full. Charge transition levels are thermodynamic, between the lowest shapes and spins found at each charge, and include the weakly screened energy of charging a sheet in vacuum. Of the band gaps, only the screened hybrid's and G₀W₀'s have that energy too, so a level just beyond another method's edge (a negative depth) can be inside a free sheet's gap. The screened hybrid's depths can be a few tenths of an eV too large, as its gap is mostly wider than G₀W₀'s and lacks spin–orbit coupling. A substrate or a dielectric would narrow the gap, and make donors and acceptors shallower. A carrier spreads over the cell if its mean weight on the outer half of the atoms is over 60% of that on all. A charge that is only such a carrier isn't counted, and a method that doesn't hold a charge has no value for its levels. A defect that is positive at mid-gap acts as a donor, and one that is negative as an acceptor, while a neutral one may still be a deep trap. There two charges are given where a level lies within 0.1 eV, and a neutral defect's spread carrier counts as given up. The screening length is 2π times the in-plane polarisability. One-electron levels are Kohn–Sham eigenvalues above that method's valence band, aligned by the far atoms with no charge correction. They're among the ten bands on either side of the last filled one, less those that spread over the cell. Without spin or spin–orbit coupling each holds two electrons. HSE06's solid reservoirs have r²SCAN+rVV10's cells, which are scaled to its own minimum unless they hold layers, chains or molecules. In a limit that is rich in one of the host's elements, the monolayer sets the other's, and no further compound is considered. A method in which the monolayer is unstable against its elements has no such limits. Heights count from the bent sheet, and nearest atoms are in Å from the defect's middle, with z along the normal. Moments are Hirshfeld's. A small v is a vacancy.", "notes": ["HSE06 suits metals poorly, so its formation energies that rest on metallic Re are less sure, though the levels don't rest on that. In HSE06, r²SCAN+rVV10 and rev-vdW-DF2 that metal has a cohesion of about 6.8, 8.0 and 8.1 eV an atom.", "At the charge +2, r²SCAN+rVV10 didn't hold a further hole at the defect.", "At the charge -2, r²SCAN+rVV10 didn't hold a further electron at the defect.", "In HSE06 the charge -1 is stable over less than 0.15 eV, which is within the method's error."], "host_values": {"vacuum": "Energies count from the mean of the two faces' vacuum levels. In HSE06 that of the S face, at positive z, lies 0.74 eV above the Se face's.", "lattice_constants_Å": {"HSE06": [3.222], "r²SCAN+rVV10": [3.234], "rev-vdW-DF2": [3.238]}, "bonds_in_HSE06_Å": {"W–S": [2.41], "W–Se": [2.52]}, "band_gap_eV": {"HSE06": 2.24, "screened hybrid": 2.76, "r²SCAN+rVV10": 1.85, "rev-vdW-DF2": 1.74, "r²SCAN+rVV10 with spin–orbit coupling": 1.58, "G₀W₀ from r²SCAN, on HSE06's structure": 2.54}, "valence_band_from_the_vacuum_eV": {"HSE06": -5.82, "screened hybrid": -6.12, "r²SCAN+rVV10": -5.67, "rev-vdW-DF2": -5.64, "r²SCAN+rVV10 with spin–orbit coupling": -5.43}, "static_screening_length_in_r²SCAN+rVV10_Å": 41.2, "formation_energy_eV_per_formula_unit": {"HSE06": -2.31, "r²SCAN+rVV10": -2.05, "rev-vdW-DF2": -1.95}}, "formation_energy_when_neutral_eV": {"from hcp Re and bcc W": {"HSE06": 1.65, "r²SCAN+rVV10": 1.7, "rev-vdW-DF2": 1.7}}, "charge_with_the_Fermi_level_at_mid_gap": {"HSE06": "+1", "screened hybrid": "+1", "r²SCAN+rVV10": "+1", "rev-vdW-DF2": "+1"}, "charges_stable_within_the_gap": {"HSE06": [1, 0, -1], "screened hybrid": [1, 0, -1]}, "charge_transition_levels": [{"transition": "(+1/0)", "from_the_vacuum_eV": {"HSE06": -4.44, "screened hybrid": -4.47, "r²SCAN+rVV10": -4.49, "rev-vdW-DF2": -4.53, "r²SCAN+rVV10 with spin–orbit coupling": -4.51}, "above_the_valence_band_eV": {"HSE06": 1.37, "screened hybrid": 1.65, "r²SCAN+rVV10": 1.17, "rev-vdW-DF2": 1.11, "r²SCAN+rVV10 with spin–orbit coupling": 0.92}, "below_the_conduction_band_eV": {"HSE06": 0.87, "screened hybrid": 1.12, "r²SCAN+rVV10": 0.68, "rev-vdW-DF2": 0.64, "r²SCAN+rVV10 with spin–orbit coupling": 0.66}}, {"transition": "(0/-1)", "from_the_vacuum_eV": {"HSE06": -3.64, "screened hybrid": -3.65, "r²SCAN+rVV10": -3.7, "rev-vdW-DF2": -3.83, "r²SCAN+rVV10 with spin–orbit coupling": -3.72}, "above_the_valence_band_eV": {"HSE06": 2.17, "screened hybrid": 2.46, "r²SCAN+rVV10": 1.97, "rev-vdW-DF2": 1.81, "r²SCAN+rVV10 with spin–orbit coupling": 1.71}, "below_the_conduction_band_eV": {"HSE06": 0.07, "screened hybrid": 0.3, "r²SCAN+rVV10": -0.12, "rev-vdW-DF2": -0.06, "r²SCAN+rVV10 with spin–orbit coupling": -0.13}}], "agreement_of_the_methods": "HSE06, r²SCAN+rVV10 and rev-vdW-DF2 agree on the sign of the formation energy from the elements, and span 0.05 eV, or 3% of the largest. HSE06, screened hybrid, r²SCAN+rVV10 and rev-vdW-DF2 agree on its charge at mid-gap. From the vacuum, the 4 functionals' (+1/0) levels span 0.09 eV, or 4% of HSE06's gap. From the vacuum, the 4 functionals' (0/-1) levels span 0.19 eV, or 8% of HSE06's gap.", "states": [{"charge": 1, "method": "HSE06", "net_spin_μB": 0, "structure": "One Re lies on a site of W, with 3 S at 2.39 Å, 3 Se at 2.49 Å and 6 W at 3.22 Å.", "Bader_charges_e": ["Re +0.82"], "one_electron_levels_in_the_gap_eV": {"HSE06": ["1.97: empty, 59% on W, 17% on Re, 12% on Se, 11% on S", "2.21 (×2): empty, 36% on W, 28% on Se, 19% on Re, 17% on S"], "r²SCAN+rVV10 with spin–orbit coupling": ["1.31 (×2): empty", "1.41 (×2): empty"]}, "charge_correction_eV": 0.76, "nearest_atoms": ["Re 0.00 0.00 0.08", "S -1.59 -0.92 1.60", "S 0.00 1.84 1.60", "S 1.59 -0.92 1.60", "Se -1.60 -0.92 -1.59", "Se 0.00 1.85 -1.59", "Se 1.60 -0.92 -1.59", "W -3.22 0.00 0.09", "W -1.61 -2.78 0.09", "W -1.61 2.79 0.09", "W 1.60 2.79 0.09", "W 1.61 -2.79 0.09", "W 3.22 0.00 0.09"]}, {"charge": 0, "method": "HSE06", "net_spin_μB": 1, "structure": "One Re lies 0.16 Å sideways from a site of W, with 3 S at 2.35 and 2.40 (×2) Å, 3 Se at 2.47 and 2.52 (×2) Å and 6 W at 3.10 (×2), 3.21 (×2) and 3.41 (×2) Å.", "largest_moments_μB": ["Re 0.46", "W 0.16", "W 0.16"], "Bader_charges_e": ["Re +0.85"], "one_electron_levels_in_the_gap_eV": {"HSE06": ["1.23: up, filled, 42% on W, 24% on Re, 18% on Se, 15% on S", "2.14: down, empty, 64% on W, 13% on Re, 11% on S, 11% on Se"], "r²SCAN+rVV10 with spin–orbit coupling": ["1.08: filled", "1.47: empty", "1.52: empty"]}, "nearest_atoms": ["Re 0.00 0.00 0.09", "S 1.55 -1.08 1.57", "S -1.55 -1.08 1.57", "S 0.00 1.77 1.64", "Se -1.56 -1.09 -1.56", "Se 1.55 -1.09 -1.56", "Se 0.00 1.76 -1.64", "W -1.60 2.66 0.08", "W 1.59 2.66 0.08", "W 3.20 -0.16 0.09", "W -3.20 -0.16 0.09", "W 1.60 -3.01 0.09", "W -1.60 -3.01 0.09"]}, {"charge": -1, "method": "HSE06", "net_spin_μB": 0, "structure": "One Re lies 0.30 Å sideways from a site of W, with 3 S at 2.33 and 2.42 (×2) Å, 3 Se at 2.44 and 2.54 (×2) Å and 6 W at 2.97 (×2), 3.20 (×2) and 3.60 (×2) Å.", "Bader_charges_e": ["Re +0.80"], "one_electron_levels_in_the_gap_eV": {"HSE06": ["0.14: filled, 56% on W, 16% on S, 16% on Se, 12% on Re", "1.34: filled, 40% on W, 27% on Re, 18% on Se, 16% on S"], "r²SCAN+rVV10 with spin–orbit coupling": ["1.13 (×2): filled"]}, "charge_correction_eV": 0.76, "nearest_atoms": ["Re 0.00 0.00 0.08", "S -0.33 1.91 1.53", "S -1.82 -0.67 1.53", "S 1.46 -0.84 1.69", "Se -0.33 1.93 -1.54", "Se -1.84 -0.68 -1.54", "Se 1.44 -0.83 -1.70", "W 1.40 -2.62 0.08", "W 2.97 0.10 0.08", "W -1.86 -2.60 0.09", "W 1.32 2.91 0.09", "W -1.99 3.00 0.09", "W -3.59 0.23 0.09", "S -0.24 -3.54 1.61", "S 2.95 1.98 1.60"], "next_states_found": [{"higher_by_eV": {"HSE06": 0.21}, "net_spin_μB": 2, "structure": "One Re lies 0.18 Å sideways from a site of W, with 3 S at 2.37 (×2) and 2.42 Å, 3 Se at 2.50 (×2) and 2.54 Å and 6 W at 3.08 (×2), 3.25, 3.27 and 3.43 (×2) Å."}, {"higher_by_eV": {"HSE06": 0.27}, "net_spin_μB": 0, "structure": "One Re lies 0.17 Å sideways from a site of W, with 3 S at 2.37 (×2) and 2.42 Å, 3 Se at 2.49 (×2) and 2.54 Å and 6 W at 3.08 (×2), 3.24, 3.26 and 3.43 (×2) Å. Its moments are opposed (a broken-symmetry state), so this isn't a true gap between multiplets."}]}], "run_times": ["r²SCAN+rVV10 single point in our DFT code (48 atoms): 16 s on 4 vCPUs (AMD EPYC).", "r²SCAN+rVV10 rough relaxations of the search, up to eight in turn, in our DFT code, 16 runs (48 atoms): 38 to 1,528 s each on 4 vCPUs (AMD EPYC, Intel Xeon).", "relaxations with a learned potential, and not DFT (48 atoms): 9 s on one shared H100.", "relaxations with the learned potential PET-MAD, and not DFT (48 atoms): 124 s on 16 vCPUs (AMD EPYC).", "r²SCAN+rVV10 single point in our DFT code, 5 runs (108 atoms): 26 to 114 s each on 16 vCPUs (AMD EPYC, Intel Xeon).", "r²SCAN+rVV10 relaxation in our DFT code, 8 runs (108 atoms): 67 to 412 s each on 16 vCPUs (AMD EPYC, Intel Xeon).", "HSE06 single point in our DFT code (108 atoms): 14 s on one H200.", "HSE06 relaxation in our DFT code, 5 runs (108 atoms): 94 to 445 s each on 16 vCPUs (AMD EPYC, Intel Xeon).", "HSE06 relaxation in our DFT code, 4 runs (108 atoms): 11 to 32 s each on one H200.", "HSE06 search for a lower electronic state in our DFT code, 3 runs (108 atoms): 31 to 54 s each on one H200.", "r²SCAN+rVV10 search for a lower electronic state in our DFT code, 3 runs (108 atoms): 195 to 382 s each on 16 vCPUs (AMD EPYC, Intel Xeon).", "screened hybrid single point in our DFT code (108 atoms): 34 s on one H200.", "screened hybrid single point with a search for a lower electronic state in our DFT code, 3 runs (108 atoms): 33 to 77 s each on one H200.", "rev-vdW-DF2 single point in our DFT code (108 atoms): 26 s on 16 vCPUs (AMD EPYC).", "rev-vdW-DF2 relaxation with a search for a lower electronic state in our DFT code, 3 runs (108 atoms): 46 to 275 s each on 16 vCPUs (AMD EPYC, Intel Xeon).", "r²SCAN+rVV10 spin–orbit single point in our DFT code (108 atoms): 15 s on one H200.", "r²SCAN+rVV10 spin–orbit single point with a search for a lower electronic state in our DFT code, 3 runs (108 atoms): 16 to 28 s each on one H200."]}